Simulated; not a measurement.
{"formula": "Ca2Mn(PO4)2·2H2O", "space_group": "P-1", "property": "altermagnetism and spin splitting", "method": {"name": "r²SCAN+U (U = 1.7 eV on Mn)", "program": "dft", "known_error": "Its classing of a given order agreed with a second analysis for all 137 antiferromagnets in our tests, so it is as sure as the calculated order and structure."}, "notes": ["In the calculated order, spins are opposed in all of the Mn–Mn pairs at 5.51 Å and in none at 5.79 Å. The real crystal's pattern can be another.", "The remaining notes are on the crystal's structure and ground state.", "In our tests on oxides of divalent Mn or Ni, the gap in r²SCAN with a U was mostly too narrow, by up to 1.8 eV.", "r²SCAN+U can choose the wrong magnetic order, or give one to a crystal that really has none."], "structure": {"cell": {"a": 5.506, "b": 5.793, "c": 6.558, "alpha": 90.2, "beta": 102.48, "gamma": 108.78}, "sites": [["Ca", "2i", 0.3354, 0.602, 0.2327], ["Mn", "1a", 0, 0, 0], ["H", "2i", 0.0801, 0.282, 0.6569], ["H", "2i", 0.1901, 0.929, 0.4361], ["P", "2i", 0.3514, 0.7529, 0.7672], ["O", "2i", 0.0684, 0.8426, 0.302], ["O", "2i", 0.1207, 0.6922, 0.8814], ["O", "2i", 0.3033, 0.5434, 0.5997], ["O", "2i", 0.3851, 0.9967, 0.6721], ["O", "2i", 0.3974, 0.2472, 0.0686]], "relaxed_in": "r²SCAN+U (U = 1.7 eV on Mn)", "starting_structure": "a calculated one from the Materials Project"}, "values": {"is_altermagnet": false, "largest_spin_moment_within_a_sphere_μB": 4.27}, "ground_state": {"method": "r²SCAN+U", "program": "dft", "energy_above_hull_meV_per_atom": 0, "magnetic_order": "antiferromagnetic"}, "notes_on_the_results": {"notes": ["It isn't an altermagnet, since a translation takes one spin's atoms to the other's, which makes the two spins' bands the same at every k-point. None of the orders that were searched is one."]}}